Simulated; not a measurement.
{"formula": "Ca2MgFeSi4O12", "space_group": "C2", "property": "band gap", "method": {"name": "HSE06, without phonons or spin–orbit coupling", "program": "dft", "known_error": "In our tests on 44 magnetic insulators of 3d metals, HSE06 missed the measured gap, mostly an edge of absorption, by 0.7 eV on average, and was usually too wide."}, "notes": ["Those differ slightly, which adds to the error of any difference between the runs, and can by itself fail a check.", "Whether the gap is direct is judged in the zone of the magnetic cell, which is twice as large as the crystal's primitive cell and folds its bands.", "Excitations within a partly filled d shell can absorb light far below this gap.", "The remaining notes are on the crystal's structure and ground state.", "r²SCAN+U can choose the wrong magnetic order, or give one to a crystal that really has none."], "structure": {"cell": {"a": 9.8, "b": 8.974, "c": 5.265, "beta": 105.48}, "sites": [["Ca", "2a", 0, 0, 0], ["Ca", "2b", 0, 0.6004, 0.5], ["Mg", "2a", 0, 0.39, 0], ["Fe", "2b", 0, 0.2064, 0.5], ["Si", "4c", 0.2119, 0.7047, 0.0156], ["Si", "4c", 0.2136, 0.8905, 0.5183], ["O", "4c", 0.1165, 0.3897, 0.3915], ["O", "4c", 0.1186, 0.211, 0.9053], ["O", "4c", 0.1363, 0.5493, 0.9274], ["O", "4c", 0.1382, 0.0457, 0.4274], ["O", "4c", 0.1482, 0.816, 0.7516], ["O", "4c", 0.1511, 0.7797, 0.2543]], "relaxed_in": "r²SCAN+U (U = 2.5 eV on Fe)", "starting_structure": "a calculated one from the Materials Project"}, "values": {"band_gap_eV": 3.85, "gap_type": "direct", "least_direct_gap_eV": 3.85, "sizes_of_the_largest_moments_within_atomic_spheres_μB": {"Fe": 3.48}}, "ground_state": {"method": "r²SCAN+U", "program": "dft", "energy_above_hull_meV_per_atom": 1, "band_gap_eV": 3.37, "magnetic_order": "antiferromagnetic"}, "run_times": {"this_property": ["HSE06 single point with band energies (40 atoms, 16 k-points, bands at 5 k-points, spin-polarised): 2.7 min on 16 vCPUs (AMD EPYC).", "PBEsol+U single point, 2 runs (40 atoms, 6 k-points, spin-polarised): 19 to 21 s each on 4 vCPUs (AMD EPYC).", "PBEsol+U search for the lowest filling of the orbitals (40 atoms, 6 k-points, spin-polarised, light settings): 4.9 min on 4 vCPUs (AMD EPYC).", "HSE06 single point with band energies (40 atoms, 16 k-points, bands at 5 k-points, spin-polarised): 13 min on 16 vCPUs (AMD EPYC).", "Together these used 4.4 vCPU-hours."]}}